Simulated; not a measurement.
{"formula": "SrMgCo(PO4)2", "space_group": "P-1", "property": "refractive index and optical absorption", "method": {"name": "r²SCAN+U by independent particles, moved to HSE06's gap, without excitons, local fields, phonons or spin–orbit coupling", "program": "dft", "known_error": "We have no test on magnets, and in our tests on 54 other crystals with direct gaps over 1.2 eV, it missed the refractive index measured below the gap by 3% on average."}, "notes": ["In a magnet one shift for all transitions is crude, and those within an ion's own shell, which colour many such crystals, are missing.", "The onsets share the error of HSE06's gap. In our tests on 44 magnetic insulators of 3d metals, HSE06 missed the measured gap, mostly an edge of absorption, by 0.7 eV on average, and was usually too wide.", "The remaining notes are on the crystal's structure and ground state.", "In our tests on oxides, the gap in r²SCAN with a U missed measured ones by 0.5 eV on average, and was about as often too wide as too narrow.", "r²SCAN+U can choose the wrong magnetic order, or give one to a crystal that really has none."], "values": {"refractive_index_at_long_wavelengths": 1.67, "electronic_permittivity": 2.8, "refractive_index_at_589_nm": 1.69, "refractive_index_at_589_nm_by_polarisation": {"at 33° from b": 1.67, "at 34° from c": 1.69, "at 54° from a": 1.7}, "birefringence_at_long_wavelengths": 0.026, "birefringence_at_589_nm": 0.029, "abbe_number": 67, "onset_of_direct_absorption_at_1_per_μm_eV": 4.89, "onset_above_band_gap_eV": 0.06, "onset_of_direct_absorption_at_10_per_μm_eV": 7.3, "direct_absorption_at_589_nm_per_μm": 0, "efficiency_of_an_ideal_solar_cell_0.5_μm_thick_by_direct_absorption_percent": 0.0}, "structure": {"cell": {"a": 5.5, "b": 6.748, "c": 9.223, "alpha": 110.5, "beta": 101.31, "gamma": 97.89}, "sites": [["Sr", "2i", 0.241, 0.199, 0.4428], ["Mg", "2i", 0.496, 0.4036, 0.1549], ["Co", "2i", 0.1348, 0.8503, 0.0568], ["P", "2i", 0.1101, 0.574, 0.2617], ["P", "2i", 0.3449, 0.0259, 0.8017], ["O", "2i", 0.1226, 0.4108, 0.0965], ["O", "2i", 0.1205, 0.9493, 0.8628], ["O", "2i", 0.1462, 0.4807, 0.7023], ["O", "2i", 0.1549, 0.8033, 0.2635], ["O", "2i", 0.2499, -0.0001, 0.6292], ["O", "2i", 0.3379, 0.5481, 0.3763], ["O", "2i", 0.4544, 0.1159, 0.1874], ["O", "2i", 0.4877, 0.2625, 0.9181]], "relaxed_in": "r²SCAN+U (U = 2.3 eV on Co)", "starting_structure": "a calculated one from the Materials Project"}, "ground_state": {"method": "r²SCAN+U", "program": "dft", "energy_above_hull_meV_per_atom": 9, "magnetic_order": "antiferromagnetic"}, "notes_on_the_results": {"notes": ["Every transition is moved up by 1.17 eV, which makes the least direct gap 4.84 eV, as in HSE06. That is also its band gap, to within 0.02 eV.", "The transition across r²SCAN+U's least direct gap is forbidden or nearly so: its Kane energy 2|p|²/m is under 0.01 eV. No transition at that point up to 3.0 eV higher has a mean Kane energy of 1 eV.", "Some polarisation reaches 1 per μm at 4.86 eV, and each has done so by 5.47 eV. But they don't all reach it at once until 5.96 eV.", "Up to 12 eV, the mean ε₂, smoothed by 0.1 eV, has a peak of 0.30 at 6.1 eV."]}, "run_times": {"this_property": ["HSE06 single point with band energies (52 atoms, 12 k-points, bands at 8 k-points, spin-polarised): 3.5 min on 32 vCPUs (Intel Xeon).", "r²SCAN+U single point with independent-particle optics, 2 runs (52 atoms, 80 k-points, spin-polarised): 4.0 min (1 k-point for the optics, 124 empty bands) and 67 min (179 empty bands, k·p interpolation between the k-points) on 16 vCPUs (AMD EPYC).", "Together these used 21 vCPU-hours."]}}